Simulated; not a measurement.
{"formula": "WO3", "space_group": "P2_1/c", "property": "lattice thermal conductivity", "of": {"temperature_K": 600}, "method": {"name": "the phonons' Boltzmann equation with three-phonon, four-phonon and isotope scattering, and wave-like tunnelling between branches, on forces from r²SCAN", "program": "The DFT code, phono3py 4.13 and FourPhonon 1.3, with our own scripts for the force constants", "known_error": "In our test of r²SCAN near 300 K on 44 crystals that are bonded in three dimensions, it lay typically 13% above single crystals' measured values and 50% above polycrystals', and one in ten was off by a factor of 2."}, "notes": ["The conductivity is a mean over directions, for the perfect lattice as it is at 0 K, whether or not that survives to this temperature.", "The force constants were fitted to the forces in 86 randomly displaced supercells, with Born charges found by perturbation theory with r²SCAN.", "The strongest bonds set the cubic forces' share, which says little of a loosely held atom.", "The carriers' medians are weighted by the heat that each mode carries, and that of the free path needn't be the product of the other two. These medians follow whichever modes still carry the heat, so more scattering can raise them.", "Branches are counted from the lowest at each wavevector.", "The phonons' mesh has 405 wavevectors, and a listed mode's share of the heat is that of all its equivalent wavevectors together. The modes nearest Γ also stand for the longer waves that the mesh misses, so their shares, and those of the lowest frequencies, depend on the mesh.", "Tunnelling between branches is in the conductivity, and is left out of the shares of the heat and of the medians. Tunnelling isn't calculated again for any figure in grains, with one isotope or without four-phonon scattering.", "The grains' walls are taken to scatter every phonon.", "Wavevectors q are in the reciprocal axes of the conventional cell.", "The values leave out spin–orbit coupling.", "The remaining notes are on the crystal's structure and ground state.", "The gap in r²SCAN is typically 20 to 30% too narrow, by our tests."], "structure": {"cell": {"a": 5.285, "b": 5.193, "c": 7.741, "beta": 91.37}, "sites": [["W", "4e", 0.2458, 0.2351, 0.2139], ["O", "4e", 0.0394, 0.5371, 0.2827], ["O", "4e", 0.2482, 0.1848, 0.4941], ["O", "4e", 0.4688, 0.5314, 0.7173]], "relaxed_in": "r²SCAN", "starting_structure": "a calculated one from the Materials Project"}, "values": {"conductivity_W_per_m_K": 4.5, "conductivity_by_axis_W_per_m_K": {"a": 5.7, "b": 4.4, "c": 3.3}, "isotopically_pure_conductivity_W_per_m_K": 4.5, "conductivity_in_100_nm_grains_W_per_m_K": 4.1, "lattice_thermal_diffusivity_mm2_per_s": 1.6, "isochoric_heat_capacity_MJ_per_m3_K": 2.82, "heat_carriers": {"median_free_path_nm": 7.1, "median_speed_km_per_s": 2.8, "median_lifetime_ps": 2.0, "percent_of_heat_capacity_that_carries_half_the_heat": 4.5}, "frequency_below_which_heat_is_carried_cm-1": {"50%": 88, "90%": 330}, "percent_of_heat_by_frequency_cm-1": {"0 to 50": 20, "50 to 100": 38, "100 to 150": 18, "150 to 200": 5, "200 to 250": 3, "250 to 300": 4, "300 to 350": 3, "350 to 400": 3, "400 to 450": 1, "over 450": 5}, "percent_of_heat_by_branch": {"1": 19, "2": 17, "3": 15, "4": 8, "5": 7, "6": 5, "7 to 48": 29}, "modes_that_carry_the_most_heat": [{"branch": 1, "at": "q = (1/9, 0, 0)", "equivalent_wavevectors": 2, "frequency_cm-1": 19, "speed_km_per_s": 2.8, "lifetime_ps": 40, "percent_of_heat": 1.4}, {"branch": 1, "at": "q = (0, 0, 1/5)", "equivalent_wavevectors": 2, "frequency_cm-1": 21, "speed_km_per_s": 2.9, "lifetime_ps": 26, "percent_of_heat": 1.2}, {"branch": 3, "at": "q = (1/9, 0, 0)", "equivalent_wavevectors": 2, "frequency_cm-1": 33, "speed_km_per_s": 5.1, "lifetime_ps": 11, "percent_of_heat": 1.2}, {"branch": 2, "at": "q = (0, 0, 1/5)", "equivalent_wavevectors": 2, "frequency_cm-1": 23, "speed_km_per_s": 2.6, "lifetime_ps": 30, "percent_of_heat": 1.2}, {"branch": 2, "at": "q = (1/9, 1/9, 0)", "equivalent_wavevectors": 4, "frequency_cm-1": 26, "speed_km_per_s": 2.7, "lifetime_ps": 16, "percent_of_heat": 0.9}, {"branch": 1, "at": "q = (1/9, 1/9, 0)", "equivalent_wavevectors": 4, "frequency_cm-1": 24, "speed_km_per_s": 2.8, "lifetime_ps": 14, "percent_of_heat": 0.9}, {"branch": 3, "at": "q = (1/9, 1/9, 0)", "equivalent_wavevectors": 4, "frequency_cm-1": 49, "speed_km_per_s": 5.7, "lifetime_ps": 3.1, "percent_of_heat": 0.8}, {"branch": 3, "at": "q = (0, 1/9, 1/5)", "equivalent_wavevectors": 4, "frequency_cm-1": 44, "speed_km_per_s": 4.4, "lifetime_ps": 4.4, "percent_of_heat": 0.8}], "heat_capacity_weighted_anharmonic_linewidth_percent_of_frequency": 3.9, "cubic_forces_at_classical_thermal_displacements_percent_of_harmonic": 19, "four_phonon_percent_of_heat_carrying_phonons_scattering": 13, "tunnelling_percent_of_conductivity": 18}, "ground_state": {"method": "r²SCAN", "program": "dft", "energy_above_hull_meV_per_atom": 0, "magnetic_order": "none"}, "notes_on_the_results": {"notes": ["The conductivity would be 13% higher without four-phonon scattering, and 3% lower in the relaxation-time approximation.", "Our own correction for the longest sound waves, which phono3py's mesh samples poorly, gives 5% of the conductivity.", "A separate calculation of its harmonic spectrum, by frozen waves, found no imaginary mode at its own wavevectors."]}, "run_times": {"this_property": ["Drawing of randomly displaced supercells: 2 s on 4 vCPUs (Intel Xeon).", "r²SCAN single point, 62 runs: from 7 s (48 atoms, 9 k-points) to 33 s (80 atoms, 4 k-points) on 16 vCPUs, summing to 16 min.", "r²SCAN single point, 28 runs: from 16 s (48 atoms, 6 k-points) to 41 s (64 atoms, 4 k-points) on 4 vCPUs (AMD EPYC), summing to 13 min.", "r²SCAN DFPT permittivity and Born charges with their ground state (16 atoms, 72 k-points, 288-point k-mesh for the field's response in a reduced basis): 3.9 min on 16 vCPUs (AMD EPYC).", "phono3py and FourPhonon, phonon Boltzmann transport with three-phonon scattering and randomly sampled four-phonon processes, after a fit of force constants to given forces (16 atoms, 405 three-phonon q-points): 5.3 min on 16 vCPUs (Intel Xeon).", "Together these used 7.5 vCPU-hours."]}}